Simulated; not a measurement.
{"formula": "Lu2Ni3B6", "space_group": "Cmmm", "property": "orbital make-up of the electronic states", "method": {"name": "r²SCAN, with Löwdin's projections of the states", "program": "our DFT code", "known_error": "In our tests on 61 crystals, our DFT code and VASP agreed within 0.05 eV on a centre and 1 point on a share nine times in ten, but another choice of orbitals often changes a share by 10 to 60% of itself, and typically moves a centre by 0.1 eV, or by 0.3 for an early metal's d and 0.7 for a metal's p."}, "notes": ["Our DFT code projects the states on free atoms' orbitals, made orthogonal by Löwdin's method, and our own script averages over energy, so counts and shares are approximate.", "A shell's centre is the mean energy of the middle 80% of its filled states, over all its element's atoms, and its marks are the means around their 10% and 90% points. Its count includes its share of the bonds, so a formally empty shell has one too.", "Energies are from the Fermi level, and states are counted down to −12 eV, or −17 for Lu 5d and B 2p. A shell may have gaps between its marks, so its centre is a mean and needn't be a level. Weight in a distant band can pull a mark far out, and the centre too.", "Densities of states are of both spins, and are converged to about 5%, except beside narrow peaks and in dips. Those at the Fermi level are averaged over about 0.1 eV, so beside a steep edge they take in its tail.", "The rest of the states lies in shells that aren't named, such as most elements' outer s, or in no orbital, as between the atoms. Most metals' empty p shells aren't projected on, so their neighbours' counts and shares take in part of that weight.", "The d shell of Lu is wide enough to take in part of the neighbours' states, so its weight in the filled states and at the Fermi level can be too high.", "r²SCAN puts Lu's filled 4f levels too high, so their centre is too shallow.", "These states are calculated without spin–orbit coupling, which would split Lu 4f."], "caution": "The crystal's structure or ground state is in some doubt; see the notes after the results.", "structure": {"cell": {"a": 7.598, "b": 8.557, "c": 3.401}, "sites": [["Lu", "4i", 0, 0.2239, 0], ["Ni", "2c", 0.5, 0, 0.5], ["Ni", "4g", 0.2737, 0, 0], ["B", "4h", 0.1125, 0, 0.5], ["B", "8q", 0.2331, 0.3497, 0.5]], "relaxed_in": "r²SCAN", "starting_structure": "a measured one from the Crystallography Open Database"}, "values": {"filled_shells": {"Lu 5d": {"electrons_per_atom": 2.1, "centre_eV": -4.11, "lower_mark_eV": -9.8, "upper_mark_eV": -0.9}, "Lu 4f": {"electrons_per_atom": 14.0, "centre_eV": -4.43, "lower_mark_eV": -4.6, "upper_mark_eV": -4.3}, "Ni 3d": {"electrons_per_atom": 8.7, "centre_eV": -2.73, "lower_mark_eV": -4.6, "upper_mark_eV": -1.3}, "B 2p": {"electrons_per_atom": 2.6, "centre_eV": -4.51, "lower_mark_eV": -9.2, "upper_mark_eV": -1.2}}, "states_at_the_fermi_level_per_eV_per_atom": 0.34, "mean_states_per_eV_per_atom_in_ranges_from_the_fermi_level": {"−1.5 to 0 eV": 0.42, "−0.3 to 0 eV": 0.28, "0 to 0.3 eV": 0.37, "0 to 1.5 eV": 0.31}, "shares_at_the_fermi_level_percent": {"Ni 3d": 44, "B 2p": 27, "Lu 5d": 23, "the rest": 5}, "states_at_the_fermi_level_per_eV_per_atom_of_its_element": {"Lu 5d": 0.43, "Lu 4f": 0.005, "Ni 3d": 0.56, "B 2p": 0.17}}, "ground_state": {"method": "r²SCAN", "program": "our DFT code", "energy_above_hull_meV_per_atom": 0, "magnetic_order": "ferromagnetic", "kind_of_order_is_decided_in_this_method": false}, "notes_on_the_results": {"notes": ["Within 1.5 eV of the Fermi level the density of states, per eV and atom and averaged over about 0.1 eV, is highest (0.79) at −1.45 eV. Within 1.5 eV of the Fermi level it is lowest (0.23) at −0.35 eV.", "The remaining notes are on the crystal's structure and ground state.", "The magnetic order is undecided, since the lowest states are too close to rank with confidence. DFT often gives a metal weak moments that the real one lacks, so this one's may not be real."]}, "run_times": {"this_property": ["Our DFT code, r²SCAN single point with density of states (11 atoms, 360 k-points, 2,736-point k-mesh for the density of states, spin-polarised): 56 s on 16 vCPUs (AMD EPYC)."]}}